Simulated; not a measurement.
{"formula": "K2NiMo2O8", "space_group": "Cmce", "property": "relaxed structure and formation energy", "method": {"name": "r²SCAN+U (U = 2.4 eV on Ni and 2.7 eV on Mo)", "program": "dft", "known_error": "On oxides and halides with a U in our tests, it missed measured formation enthalpies by 0.03 eV per atom and volumes by 1% on average. Its competing phases and elements may have used any of our builds. Put on one zero, their energies agreed within 0.13 meV per atom in nine of ten, but about one magnetic run in fifty ended in another state."}, "notes": ["A learned potential took the relaxation's first steps, and DFT finished it. No distortion of lower symmetry was looked for, except any that an order of spins or orbitals brings, so the crystal may be unstable against one.", "The hull is built from a list of measured and predicted phases of these elements, in the same method. Most of those were relaxed by a learned potential and then loosely by DFT, which in a few left the potential's cell as it was.", "The energies of the metals with a U, and of O₂, F₂ and Cl₂, each have a shift that is fitted to measured formation enthalpies.", "A label such as K1 counts that element's sites, in the structure's order.", "The formation energy is relative to bcc K, Ni's fitted energy, Mo's fitted energy and O₂'s fitted energy.", "Our list of phases has no other structure of this formula, so none was compared.", "In our tests on oxides of divalent Mn or Ni, the gap in r²SCAN with a U was mostly too narrow, by up to 1.8 eV.", "r²SCAN+U can choose the wrong magnetic order, or give one to a crystal that really has none."], "structure": {"cell": {"a": 8.467, "b": 19.031, "c": 10.88}, "sites": [["K", "8e", 0.25, 0.2135, 0.25], ["K", "8f", 0, 0.1306, 0.5688], ["Ni", "8d", 0.1789, 0, 0], ["Mo", "8f", 0, 0.0304, 0.2831], ["Mo", "8f", 0, 0.1571, 0.9686], ["O", "8f", 0, 0.0029, 0.8731], ["O", "8f", 0, 0.1221, 0.2923], ["O", "8f", 0, 0.1843, 0.8137], ["O", "8f", 0, 0.233, 0.0604], ["O", "16g", 0.1627, 0.0028, 0.6358], ["O", "16g", 0.1759, 0.1091, 0.004]], "relaxed_in": "r²SCAN+U (U = 2.4 eV on Ni and 2.7 eV on Mo)", "before_relaxation": {"source": "a measured one from the Crystallography Open Database", "space_group": "Cmce", "cell": {"a": 8.469, "b": 19.035, "c": 10.84}, "sites": [["K", "8e", 0.25, 0.2131, 0.25], ["K", "8f", 0, 0.1314, 0.5685], ["Ni", "8d", 0.1784, 0, 0], ["Mo", "8f", 0, 0.0315, 0.2834], ["Mo", "8f", 0, 0.157, 0.9644], ["O", "8f", 0, 0.0013, 0.8735], ["O", "8f", 0, 0.1229, 0.292], ["O", "8f", 0, 0.1848, 0.81], ["O", "8f", 0, 0.2329, 0.0572], ["O", "16g", 0.1622, 0.0011, 0.636], ["O", "16g", 0.1748, 0.1096, 0.0003]]}}, "values": {"formation_energy_eV_per_atom": -1.999, "energy_above_hull_meV_per_atom": 4, "band_gap_eV": 3.82, "gap_is_direct": true, "least_direct_gap_eV": 3.82, "density_g_per_cm3": 3.46, "volume_Å3_per_atom": 16.86, "magnetic_order": "antiferromagnetic", "kind_of_order_is_decided_in_this_method": true, "net_moment_μB_per_formula_unit": 0.0, "dimensions_of_bonding": 3, "is_polar": false, "nearest_neighbours_Å": {"Mo–O": 1.75, "Ni–O": 2.0, "K–O": 2.6}, "neighbours": {"K1": "8 O (6 at 2.78 to 2.98 and 2 at 3.39 Å)", "K2": "7 O at 2.60 to 3.01 Å", "Ni": "6 O (2 at 2.00, 2 at 2.05 and 2 at 2.08 Å) [NiO₆ octahedron, angles 85 to 96°]", "Mo1 and Mo2": "4 O at 1.75 to 1.81 Å [MoO₄ tetrahedron, angles 104 to 114°]", "O1": "1 Mo at 1.81 Å and 2 Ni at 2.05 Å", "O2 and O3": "1 Mo at 1.75 to 1.76 Å and 3 K at 2.78 to 3.01 Å", "O4": "1 Mo at 1.76 Å and 3 K (1 at 2.60 and 2 at 2.98 Å)", "O5": "1 Mo at 1.75 Å, 1 Ni at 2.00 Å (Mo–O–Ni 153°) and 1 K at 2.89 Å", "O6": "1 Mo at 1.79 Å, 1 Ni at 2.08 Å (Mo–O–Ni 121°) and 2 K at 2.88 and 3.39 Å"}, "shortest_distances_of_other_pairs_Å": {"Ni–Ni": 3.03, "Ni–Mo": 3.37, "K–Mo": 3.46, "K–Ni": 3.76}, "lowest_mixture_of_other_formulas": [{"formula": "K2Ni2Mo3O12", "space_group": "P2_1/c", "share_of_atoms": 0.731, "formation_energy_eV_per_atom": -1.931, "structure_is_from": "the Materials Project"}, {"formula": "K2MoO4", "space_group": "C2/m", "share_of_atoms": 0.269, "formation_energy_eV_per_atom": -2.199, "structure_is_from": "the Materials Project"}], "energy_above_that_mixture_meV_per_atom": 4}, "measured": ["Measured at an unlisted temperature: a = 8.469 Å, b = 19.035 Å and c = 10.840 Å (Kristallografiya 23, 261, 1978; COD 1530176). The relaxed volume is 0.3% larger. In the measured cell, the relaxed fractional coordinates put every atom within 0.05 Å of its measured place.", "Measured: volume 16.80 Å³/atom (diffraction)."], "notes_on_the_results": {"notes": ["Through its 6 O, Ni shares an edge with 1 Ni, and corners with 6 Mo. Through its 4 O, Mo1 shares corners with 4 Ni. Through its 4 O, Mo2 shares corners with 2 Ni. That count leaves out K.", "The relaxed crystal is itself among the listed phases, one from the Materials Project, and the Materials Project or the COD lists a sample in its space group.", "Occupations of the d shells' natural orbitals, out of 1 for each spin, with U = 2.7 eV on Mo and 2.4 eV on Ni: Ni, majority 1.00 × 2, 0.99 × 3 and minority 0.99 × 3, 0.14, 0.13; Mo1, 0.41 × 2, 0.40, 0.39, 0.38 in both spins; Mo2, 0.41 × 2, 0.40 × 2, 0.38 in both spins.", "The band gap is direct, at the zone-boundary point k = (0, 1, 0). Here k is in the reciprocal axes of the conventional cell."]}, "run_times": {"relaxation_and_ground_state": ["The learned potential PET-OMat, first guess at the structure, which DFT may not use (52 atoms): 11 s on 4 vCPUs (AMD EPYC).", "r²SCAN+U single point, 22 runs: from 11 s (52 atoms, 3×3×3 k-mesh, light settings) to 2.0 min (104 atoms, 16 k-points, spin-polarised, light settings) on 16 vCPUs, summing to 17 min.", "r²SCAN+U relaxation (52 atoms, 3×3×3 k-mesh, spin-polarised, 6 steps): 51 s on 16 vCPUs (AMD EPYC).", "r²SCAN+U single point with band energies, 2 runs (52 atoms, 48 k-points, spin-polarised): 1.8 min (bands at 4 k-points) and 2.2 min (bands at 39 k-points) on 16 vCPUs.", "Together these used 5.9 vCPU-hours."]}}